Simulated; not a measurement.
{"material": "amorphous Ta₀.₇Mg₀.₃O₂.₀₅ on GaN", "family": "amorphous insulators on GaN and silicon carbide", "design": {"channel": "GaN", "host": "Ta", "guest": "Mg", "share": 0.3, "nitrogen": 0}, "what": "one cell of amorphous Ta₀.₇Mg₀.₃O₂.₀₅", "formula": "Mg10Ta24O70", "method": "Quenched from the melt with the learned potential PET-MAD, which also gave the vibrations, and relaxed with its cell in r²SCAN (our DFT code). The gap with vibrations is from one snapshot, so its difference from the gap at rest is noisy. A gap is at Γ. It passes over one filled level for every 20 anions, and up to as many empty ones that are spread over fewer than ten atoms. The optical permittivity is from r²SCAN in VASP.", "check_against_measurements": {"summary": "Barriers for holes were compared with 18 photoemission values from three groups, mostly of simple oxides on GaN. A change of insulator within one group's values was 0.63 eV off, against 1.03 eV for predicting no change, but among the metal oxides alone it was hardly better than predicting no change. Barriers for electrons failed the same check (1.6 eV off, no better than no change), and oxynitrides, the interface's own dipole and the other properties are unchecked.", "properties": {"barrier for holes": {"bar": "missed, with an error in a change of 0.63 eV, where 0.5 was allowed and predicting no change gives 1.03", "least_change_taken_as_resolved": "0.65 eV"}}, "failed": {"barrier for electrons": "an error in a change of 1.63 eV, against a bar of 0.50 and 1.60 for predicting no change"}}, "known_limit": "Against 12 measured cases on GaN and SiC, ten of this method's conduction edges were within about 0.8 eV, as often high as low. MgO's was about 3 eV too low, and that of an oxide of Al and Ti 1.5 eV too high. So a change in the barrier for electrons between insulators was no better than predicting none.", "caveats": ["By our own rule, a cell is partly crystallised if its cations' strongest Bragg peak is over half a perfect crystal's. Glassy ones have 0.15 to 0.4 of it, and some lie between.", "The hybrid's gaps of these glasses can miss those of real films by about 2 eV either way. Silica's is 9.9 eV against a measured 8.9 (Afanas'ev and Stesmans, 2000), and MgO's barriers on GaN are 2.3 eV for holes and 0.1 for electrons, against a measured 1.2 and 2.8 (Supardan and colleagues, 2019)."], "quench_ps": 13.8, "partly_crystallised": false, "density_g_cm3": 5.911, "optical_permittivity_zz": 3.348, "gap_ev": {"r2scan": 4.123, "hse06": 5.204, "dielectric_dependent_pbe0": 6.43, "dielectric_dependent_pbe0_with_vibrations": 6.102}, "cations": {"Mg": {"anions_around": 4.8, "median_bond_angstrom": 2.033}, "Ta": {"anions_around": 5.458, "median_bond_angstrom": 1.954}}, "largest_force_left_ev_angstrom": 0.05, "structure_from_learned_potential": {"lattice_angstrom": [[11.697, 0.0, 0.0], [0.0, 11.697, 0.0], [0.0, 0.0, 11.697]], "sites_fractional": [["O", 0.3228, 0.4632, 0.6432], ["O", 0.999, 0.3561, 0.3287], ["O", 0.8758, 0.9847, 0.5223], ["O", 0.3565, 0.1751, 0.2261], ["O", 0.3566, 0.9694, 0.6662], ["O", 0.8289, 0.8924, 0.3202], ["O", 0.2406, 0.9176, 0.1147], ["O", 0.9372, 0.7036, 0.9952], ["Ta", 0.8654, 0.143, 0.5128], ["O", 0.9625, 0.476, 0.1235], ["Ta", 0.1906, 0.247, 0.9193], ["O", 0.5356, 0.5791, 0.711], ["O", 0.6022, 0.1189, 0.2265], ["Ta", 0.1102, 0.0029, 0.1014], ["Ta", 0.9648, 0.1431, 0.7603], ["O", 0.4381, 0.0397, 0.99], ["Mg", 0.6541, 0.6329, 0.5933], ["O", 0.4595, 0.8781, 0.5036], ["O", 0.704, 0.619, 0.0681], ["O", 0.2173, 0.7029, 0.1815], ["Mg", 0.9954, 0.5152, 0.2818], ["Ta", 0.9757, 0.9276, 0.3928], ["Ta", 0.555, 0.6896, 0.1074], ["O", 0.319, 0.2786, 0.0073], ["O", 0.8932, 0.2258, 0.1458], ["O", 0.2949, 0.4526, 0.1757], ["Ta", 0.7811, 0.7389, 0.3283], ["O", 0.4492, 0.4013, 0.8651], ["O", 0.5491, 0.3206, 0.6362], ["O", 0.0409, 0.9504, 0.2485], ["Mg", 0.2348, 0.2887, 0.1691], ["O", 0.6557, 0.3298, 0.302], ["O", 0.8419, 0.4671, 0.9471], ["O", 0.9478, 0.0037, 0.8276], ["Ta", 0.9858, 0.2122, 0.2802], ["O", 0.1146, 0.3178, 0.0394], ["Mg", 0.657, 0.7448, 0.8139], ["O", 0.9723, 0.7523, 0.4116], ["O", 0.3296, 0.2433, 0.59], ["Mg", 0.7421, 0.2052, 0.2187], ["O", 0.3088, 0.8415, 0.8821], ["O", 0.9967, 0.9216, 0.0302], ["O", 0.2196, 0.2789, 0.3612], ["Ta", 0.6118, 0.3453, 0.4562], ["Ta", 0.2789, 0.3594, 0.4824], ["Mg", 0.9499, 0.3373, 0.0249], ["Mg", 0.4597, 0.1976, 0.94], ["O", 0.7221, 0.239, 0.5248], ["O", 0.0143, 0.1021, 0.4102], ["O", 0.8691, 0.6299, 0.239], ["Ta", 0.3196, 0.817, 0.2257], ["O", 0.9632, 0.2498, 0.8732], ["Ta", 0.5297, 0.9222, 0.6482], ["Ta", 0.2978, 0.8984, 0.5001], ["O", 0.7964, 0.8223, 0.8471], ["O", 0.7567, 0.6017, 0.7407], ["O", 0.1713, 0.3535, 0.7969], ["O", 0.7463, 0.6921, 0.4685], ["O", 0.4216, 0.6731, 0.251], ["O", 0.6232, 0.7952, 0.6507], ["O", 0.6455, 0.7362, 0.2457], ["O", 0.9826, 0.4778, 0.7347], ["Ta", 0.4637, 0.4424, 0.7169], ["Mg", 0.2103, 0.7612, 0.7704], ["O", 0.754, 0.3472, 0.737], ["O", 0.1162, 0.8859, 0.4682], ["O", 0.5263, 0.9154, 0.809], ["O", 0.3089, 0.9461, 0.3302], ["O", 0.4773, 0.5669, 0.0625], ["Mg", 0.2494, 0.1093, 0.3419], ["Ta", 0.2893, 0.5746, 0.2752], ["O", 0.333, 0.1698, 0.8142], ["O", 0.3353, 0.4971, 0.4106], ["O", 0.1221, 0.1469, 0.2027], ["O", 0.518, 0.3043, 0.0957], ["O", 0.1453, 0.0964, 0.9723], ["O", 0.5942, 0.0679, 0.6283], ["Ta", 0.1229, 0.7084, 0.4699], ["O", 0.9715, 0.217, 0.6028], ["O", 0.4636, 0.2997, 0.4034], ["Ta", 0.4398, 0.8915, 0.9484], ["O", 0.8068, 0.1255, 0.6944], ["Ta", 0.6597, 0.2051, 0.7046], ["O", 0.274, 0.7495, 0.3909], ["O", 0.1278, 0.1192, 0.7283], ["O", 0.4455, 0.831, 0.1161], ["O", 0.048, 0.7904, 0.7902], ["O", 0.237, 0.781, 0.5986], ["Ta", 0.862, 0.5909, 0.0705], ["Ta", 0.1487, 0.4868, 0.6994], ["Ta", 0.9431, 0.845, 0.8887], ["Ta", 0.5019, 0.2358, 0.2367], ["O", 0.1429, 0.3974, 0.5487], ["Mg", 0.4119, 0.4228, 0.0315], ["O", 0.6, 0.1897, 0.8434], ["O", 0.209, 0.5956, 0.7897], ["O", 0.6259, 0.4921, 0.4954], ["O", 0.1316, 0.5864, 0.3502], ["O", 0.5672, 0.7658, 0.9611], ["Ta", 0.8339, 0.4743, 0.7863], ["O", 0.8348, 0.176, 0.3516], ["Ta", 0.279, 0.1169, 0.6732], ["O", 0.2508, 0.0572, 0.5074], ["O", 0.0921, 0.6094, 0.586]]}, "structure_after_r2scan": {"lattice_angstrom": [[11.828, 0.156, 0.05], [0.156, 11.676, -0.063], [0.05, -0.063, 11.608]], "sites_fractional": [["O", 0.3177, 0.4668, 0.6459], ["O", 0.0052, 0.3586, 0.3241], ["O", 0.8747, 0.9892, 0.5233], ["O", 0.3617, 0.1688, 0.2251], ["O", 0.3558, 0.9701, 0.6664], ["O", 0.8269, 0.891, 0.3264], ["O", 0.239, 0.9135, 0.115], ["O", 0.9439, 0.7059, 0.9879], ["Ta", 0.8633, 0.1477, 0.5146], ["O", 0.9698, 0.4795, 0.1195], ["Ta", 0.1948, 0.2448, 0.9189], ["O", 0.5282, 0.593, 0.7044], ["O", 0.6084, 0.1135, 0.2285], ["Ta", 0.1094, 0.0014, 0.1001], ["Ta", 0.9617, 0.1483, 0.7608], ["O", 0.4397, 0.0275, 0.9849], ["Mg", 0.6538, 0.6332, 0.5893], ["O", 0.4564, 0.8766, 0.5009], ["O", 0.7151, 0.6288, 0.0703], ["O", 0.2206, 0.6995, 0.1824], ["Mg", 0.0023, 0.5185, 0.279], ["Ta", 0.9738, 0.929, 0.393], ["Ta", 0.5619, 0.685, 0.1129], ["O", 0.3216, 0.2788, 0.0062], ["O", 0.896, 0.2253, 0.1449], ["O", 0.3014, 0.4508, 0.1766], ["Ta", 0.7844, 0.7364, 0.3311], ["O", 0.445, 0.4219, 0.8649], ["O", 0.544, 0.3266, 0.6378], ["O", 0.0325, 0.9539, 0.2454], ["Mg", 0.2389, 0.287, 0.1697], ["O", 0.6502, 0.3286, 0.2989], ["O", 0.8432, 0.4718, 0.9456], ["O", 0.9444, 0.009, 0.8264], ["Ta", 0.9876, 0.2136, 0.2797], ["O", 0.1171, 0.3139, 0.0422], ["Mg", 0.6561, 0.7529, 0.8085], ["O", 0.9749, 0.7541, 0.4122], ["O", 0.3297, 0.2417, 0.5911], ["Mg", 0.7447, 0.2037, 0.2181], ["O", 0.3069, 0.8316, 0.8826], ["O", 0.9982, 0.9231, 0.0254], ["O", 0.225, 0.2797, 0.3596], ["Ta", 0.6063, 0.3461, 0.4549], ["Ta", 0.2796, 0.3585, 0.4838], ["Mg", 0.9533, 0.3386, 0.0262], ["Mg", 0.459, 0.1863, 0.9456], ["O", 0.7155, 0.2399, 0.5249], ["O", 0.0112, 0.1039, 0.4111], ["O", 0.8768, 0.635, 0.2362], ["Ta", 0.3189, 0.8135, 0.2263], ["O", 0.9531, 0.2557, 0.874], ["Ta", 0.5309, 0.9219, 0.6419], ["Ta", 0.2952, 0.8982, 0.5022], ["O", 0.794, 0.8268, 0.8476], ["O", 0.7507, 0.6021, 0.7406], ["O", 0.1673, 0.3544, 0.8009], ["O", 0.7592, 0.676, 0.4685], ["O", 0.4225, 0.6714, 0.2554], ["O", 0.634, 0.8018, 0.6355], ["O", 0.6466, 0.7333, 0.2538], ["O", 0.9777, 0.4773, 0.7296], ["Ta", 0.4606, 0.4559, 0.7154], ["Mg", 0.2051, 0.7589, 0.7715], ["O", 0.7465, 0.3501, 0.7394], ["O", 0.1149, 0.888, 0.4664], ["O", 0.5238, 0.893, 0.8024], ["O", 0.3065, 0.9441, 0.3315], ["O", 0.5003, 0.5519, 0.0796], ["Mg", 0.2512, 0.1086, 0.3405], ["Ta", 0.2939, 0.5731, 0.2783], ["O", 0.3334, 0.168, 0.8156], ["O", 0.3378, 0.4951, 0.414], ["O", 0.1257, 0.1442, 0.2056], ["O", 0.5179, 0.2927, 0.0925], ["O", 0.148, 0.0956, 0.9736], ["O", 0.5904, 0.0694, 0.6318], ["Ta", 0.1232, 0.7101, 0.4716], ["O", 0.9685, 0.2212, 0.6037], ["O", 0.4621, 0.2944, 0.4045], ["Ta", 0.4377, 0.878, 0.9459], ["O", 0.8043, 0.1316, 0.6943], ["Ta", 0.6551, 0.2093, 0.705], ["O", 0.2733, 0.7482, 0.3924], ["O", 0.1275, 0.1272, 0.735], ["O", 0.4444, 0.8233, 0.1155], ["O", 0.0442, 0.7959, 0.7821], ["O", 0.2339, 0.7833, 0.6005], ["Ta", 0.8704, 0.5956, 0.0652], ["Ta", 0.1429, 0.4864, 0.7018], ["Ta", 0.9402, 0.849, 0.8842], ["Ta", 0.5044, 0.2295, 0.2369], ["O", 0.1427, 0.3952, 0.5498], ["Mg", 0.4173, 0.421, 0.0335], ["O", 0.5949, 0.1932, 0.8446], ["O", 0.1962, 0.5952, 0.796], ["O", 0.6155, 0.4941, 0.4927], ["O", 0.1365, 0.586, 0.3508], ["O", 0.5655, 0.7541, 0.9606], ["Ta", 0.8304, 0.4744, 0.7842], ["O", 0.8367, 0.1871, 0.353], ["Ta", 0.2765, 0.1179, 0.674], ["O", 0.2447, 0.0578, 0.5095], ["O", 0.0941, 0.6115, 0.5873]]}, "run_times": ["r²SCAN and HSE06 on the channel's crystal in our DFT code (4 atoms): 11 s on 16 vCPUs (Intel Xeon).", "melt, quench and vibrations of the glass with PET-MAD, 6 runs (104 atoms): 2,149 to 2,491 s each on 4 vCPUs (AMD EPYC).", "r²SCAN relaxation of the glass in our DFT code, 6 runs (104 atoms): 191 to 600 s each on 16 vCPUs (AMD EPYC, Intel Xeon).", "levels of the glass in our DFT code, once with HSE06 and twice with dielectric-dependent PBE0, 6 runs (104 atoms): 211 to 455 s each on 16 vCPUs (AMD EPYC, Intel Xeon).", "melt and quench of the insulator on the channel with PET-MAD, 10 runs (290 atoms): 574 to 5,122 s each on 16 vCPUs (AMD EPYC, Intel Xeon).", "r²SCAN relaxation of the stack in our DFT code, 10 runs (380 atoms): 436 to 2,173 s each on 16 vCPUs (AMD EPYC, Intel Xeon)."]}